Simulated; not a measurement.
{"formula": "Nd2OSeF2", "space_group": "P6_3/m", "property": "electric field gradients and quadrupole couplings", "method": {"name": "r²SCAN", "program": "our DFT code", "known_error": "In our tests on 74 crystals, 83 quadrupole couplings of various elements lay typically 10% from the measured ones, and within 25% four times in five, though small ones can be far off."}, "notes": ["The gradients are for atoms at rest. Vzz is the tensor's principal value of largest size. A coupling is the size of eQVzz/h, for the isotope's tabulated quadrupole moment Q (Stone, IAEA, INDC(NDS)-0833, 2021). A site's number counts its element's sites in the structure's order.", "Any hyperfine field from the 4f moments of Nd is left out.", "The remaining notes are on the crystal's structure and ground state.", "Nd is calculated as trivalent, with its 4f electrons held in the core, so their moment and levels are left out. Its PAW file is pslibrary's, regenerated with an added f projector that was set by agreement with VASP.", "The gap in r²SCAN is usually too narrow, but the 4f levels that are left out, above all Pr's and Tb's, can really lie inside a wide gap, and make the real one narrower still."], "structure": {"cell": {"a": 13.825, "c": 3.89}, "sites": [["Nd", "6h", 0.0552, 0.289, 0.25], ["Nd", "6h", 0.1191, 0.6038, 0.25], ["O", "6h", 0.4272, 0.0149, 0.25], ["Se", "6h", 0.4861, 0.2813, 0.25], ["F", "6h", 0.0672, 0.7522, 0.25], ["F", "6h", 0.2097, 0.108, 0.25]], "relaxed_in": "r²SCAN", "starting_structure": "a calculated one from the Materials Project"}, "values": {"sites": {"Nd1": {"Vzz_1e21_V_per_m2": null}, "Nd2": {"Vzz_1e21_V_per_m2": null}, "O": {"Vzz_1e21_V_per_m2": 1.25, "asymmetry": 0.15, "Vzz_axis": "at right angles to c", "isotope": "17O", "quadrupole_coupling_size_MHz": 0.774, "highest_NQR_line_MHz": 0.231}, "Se": {"Vzz_1e21_V_per_m2": -4.87, "asymmetry": 0.76}, "F1": {"Vzz_1e21_V_per_m2": 1.79, "asymmetry": 0.16}, "F2": {"Vzz_1e21_V_per_m2": -2.86, "asymmetry": 0.41}}}, "ground_state": {"method": "r²SCAN", "program": "our DFT code", "energy_above_hull_meV_per_atom": 0, "magnetic_order_without_4f_moments": "none"}, "notes_on_the_results": {"notes": ["In 10²¹ V/m², Vzz comes out as −7.34 (asymmetry 0.76) at Nd1 and +11.6 (asymmetry 0.56) at Nd2. That isn't given as a value, since the 4f electrons are frozen as a round shell, which leaves out their own gradient.", "Among the atoms of O, Vzz lies along 3 different directions.", "By Löwdin's projections, O's p orbital along the axis of Vzz holds 1.64 electrons, and the two across it 1.67 each on average. These counts move charge from anions to cations, so they compare only between sites with like neighbours, and to about 0.03 electron. In our tests an imbalance of under 0.2 electron followed the gradient poorly."]}, "run_times": {"this_property": ["Our DFT code, r²SCAN single point with electric field gradients (36 atoms, 90 k-points): 21 s on 16 vCPUs (AMD EPYC).", "Our DFT code, r²SCAN single point (36 atoms, 90 k-points): 40 s on 16 vCPUs (AMD EPYC).", "Together these used 16 vCPU-minutes."]}}